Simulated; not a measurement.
{"formula": "Bi2SeS2", "space_group": "Immm", "property": "orbital make-up of the electronic states", "method": {"name": "r²SCAN+rVV10, with Löwdin's projections of the states", "program": "our DFT code", "known_error": "In our tests on 61 crystals, our DFT code and VASP agreed within 0.05 eV on a centre and 1 point on a share nine times in ten, but another choice of orbitals often changes a share by 10 to 60% of itself, and typically moves a centre by 0.1 eV, or by 0.3 for an early metal's d and 0.7 for a metal's p."}, "notes": ["Our DFT code projects the states on free atoms' orbitals, made orthogonal by Löwdin's method, and our own script averages over energy, so counts and shares are approximate.", "A shell's centre is the mean energy of the middle 80% of its filled states, over all its element's atoms, and its marks are the means around their 10% and 90% points. Its count includes its share of the bonds, so a formally empty shell has one too.", "Energies are from the valence-band top, and states are counted down to −17 eV. A shell may have gaps between its marks, so its centre is a mean and needn't be a level. Weight in a distant band can pull a mark far out, and the centre too.", "The shares of the highest filled and the lowest empty state are means over any states that are degenerate with them. Those within 0.3 eV can differ, since a flatter band nearby can outweigh that state.", "The rest of the states lies in shells that aren't named, such as most elements' outer s, or in no orbital, as between the atoms.", "These states are calculated without spin–orbit coupling, which would split Bi 6p and Se 4p, and could mix or swap the make-up of the band edges.", "The remaining notes are on the crystal's structure and ground state.", "The ground state's two gaps alone don't show whether spin–orbit coupling has inverted the bands.", "Without spin–orbit coupling, the gap in r²SCAN+rVV10 of a compound of Pb, Bi or Po can be far wider than the real one, as it is in PbTe and Bi₂Te₃.", "With spin–orbit coupling a gap in r²SCAN+rVV10 is usually too narrow, unless the bands are inverted, so it needn't be nearer the real one than the gap without."], "values": {"filled_shells": {"Bi 6s": {"electrons_per_atom": 2.0, "centre_eV": -10.23, "lower_mark_eV": -13.7, "upper_mark_eV": -3.2}, "Bi 6p": {"electrons_per_atom": 2.2, "centre_eV": null, "lower_mark_eV": null, "upper_mark_eV": -2.0}, "Se 4p": {"electrons_per_atom": 4.7, "centre_eV": -1.74, "lower_mark_eV": -4.9, "upper_mark_eV": -0.6}, "S 3p": {"electrons_per_atom": 4.7, "centre_eV": -2.5, "lower_mark_eV": -5.4, "upper_mark_eV": -0.7}}, "shares_within_0.3_eV_of_the_valence_band_top_percent": {"S 3p": 46, "Se 4p": 32, "Bi 6s": 17, "Bi 6p": 4, "the rest": 2}, "shares_within_0.3_eV_of_the_conduction_band_bottom_percent": {"Bi 6p": 75, "S 3p": 5, "Se 4p": 2, "Bi 6s": 1, "the rest": 18}, "shares_of_the_highest_filled_state_percent": {"S 3p": 47, "Se 4p": 27, "Bi 6s": 20, "Bi 6p": 3, "the rest": 2}, "shares_of_the_lowest_empty_state_percent": {"Bi 6p": 80, "the rest": 20}}, "structure": {"cell": {"a": 4.084, "b": 5.56, "c": 12.974}, "sites": [["Bi", "4i", 0, 0, 0.1607], ["Se", "2b", 0, 0.5, 0.5], ["S", "4j", 0.5, 0, 0.3082]], "relaxed_in": "r²SCAN+rVV10", "starting_structure": "a calculated one from the Open Quantum Materials Database"}, "ground_state": {"method": "r²SCAN+rVV10", "program": "our DFT code", "energy_above_hull_meV_per_atom": 81, "magnetic_order": "none"}, "notes_on_the_results": {"notes": ["Part of Bi 6p lies far down, among the s bands, which pull its lower mark down to −12.3 eV, and can pull its centre too, which comes out at −4.44 eV, so neither is given as a value.", "The remaining notes are on the crystal's structure and ground state.", "The crystal's relaxation began in space group Pnnm with 10 atoms in the primitive cell, and ended within 0.03 Å of the higher symmetry of space group Immm.", "Another structure of this formula, one built by analogy with a form of Bi₂Te₂Se, in space group R-3m, lies 39 meV per atom below the crystal."]}, "run_times": {"this_property": ["Our DFT code, r²SCAN+rVV10 single point with density of states (5 atoms, 7×7×7 k-mesh, 14×14×14 k-mesh for the density of states): 15 s on 16 vCPUs (AMD EPYC)."]}}